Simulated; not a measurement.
{"series": "one dangling bond's passivants (at H110, a dangling bond on Ge, backed by three O) in a stack of nitrided GeO₂ on Ge(001), by the passivant", "what_changes": "the passivant", "about": "These values are gathered from the members' own records, and the series may have further members that aren't given here. A pair of members is compared in the methods that have both. The methods disagree on it if two put it in opposite orders, each by more than any stated margin, and it's otherwise too close to tell if one is within that margin. Signs are counted likewise. A percentage is null where the mean size is within the margin. Agreement between methods doesn't show that they're right.", "quantities": [{"quantity": "the binding energy against the free atoms or radicals, in eV, with the Fermi level at mid-gap in Ge", "methods_and_checks": ["Plane-wave PAW DFT, with waves that fade out about a cutoff of 510 eV and end at 561, the one k-point (¼, ¼, ¼) and 0.01 eV of Gaussian smearing. The meta-GGA r²SCAN and the screened hybrid HSE06 each relaxed all the atoms, at a fixed lattice. The learned potential PET-MAD proposed the forms. Each defect is in its lowest held charge, and a group such as OH is whole unless a note says otherwise. A layer's band edges are calculated apart, in the same functional on a k-mesh, and lined up by the potential at its inner atoms. They are the bulk material's, and lack a thin layer's confinement, though a monolayer's are those of the lone sheet. A crystal's have r²SCAN's shift from spin–orbit coupling, which nothing else has, and a glass's lie in the tails of its bands. Against 10 measured activation energies of H₂'s reaction with dangling bonds and of the H's loss, with zero-point terms, HSE06 was 0.35 eV off on average (16% of their size). That missed our marks, but beat predicting no change between like cases. The others' mean misses were: HISS 0.36 eV (17%), r²SCAN 0.39 eV (18%). At the Si and Ge of a channel, its barriers counted from H₂ in the gas were on average 0.33 eV too low (21%), and its energies to free an H atom 0.48 eV too high (18%). Some of the measured barriers count from H₂ dissolved in the oxide, which could move that first error by 0.1 eV (6%) either way. Those are all in Si, SiGe, SiC or SiO₂, and no other material's, passivant's or step's energy was checked. r²SCAN's anharmonic X–H stretches were on average 2.6% from 12 measured ones, some of them on free surfaces. That failed our check, as it did no better between like cases than predicting no change. Against 10 measured levels of dangling bonds at Si and SiC under SiO₂, HSE06 was 0.58 eV off on average (28% of the gap). That failed our check, as it did no better between like cases than predicting no change. On Si its +1/0 levels were on average 0.31 eV too low (28%), and its 0/−1 levels 0.13 eV too high (12%). On SiC those of a C adatom over a second-layer C, which may not be the measured centre, were 2.01 eV too high (62%). Against 46 measured levels of main-group defects in bulk crystals, placed in the middle of such stacks' channels, HSE06 gave a value for 43, and was 0.13 eV off on average (7% of the gap). That missed our marks, but beat predicting no change between like cases. Against 24 measured levels of transition metals placed likewise, HSE06 was 0.18 eV off on average (13% of the gap). That passed our check. Against 9 measured levels in insulators, which are less surely assigned, HSE06 gave a value for 7, and was 0.54 eV off on average (8% of the insulator's calculated gap), mostly too low. That missed our marks, but beat predicting no change between like cases. Against 36 measured valence offsets at insulators, HSE06 was 0.73 eV off on average (36% of their size), mostly too low. That missed our marks, but beat predicting no change between like cases. HSE06's isotropic hyperfine couplings were a median of 22% from 9 measured ones. That missed our marks, but beat predicting no change between like cases."], "members": [{"member": "Cl", "note": "At mid-gap HSE06 has the charge +1 when bare, and 0 with the passivant. The stack was built round an H atom at this site, so a larger passivant may have less room than one that was there as the insulator grew. Bare: In HSE06's charge +1 every held start rebonded, so that the defect left the site at which it was made, or spread into the glass. A level to a charge that stayed includes that rearrangement, which needn't be undone when the carrier returns.", "HSE06": 3.62, "HISS": 3.83, "r²SCAN": 3.8}, {"member": "F", "note": "At mid-gap HSE06 has the charge +1 when bare, and 0 with the passivant. The stack was built round an H atom at this site, so a larger passivant may have less room than one that was there as the insulator grew. Bare: In HSE06's charge +1 every held start rebonded, so that the defect left the site at which it was made, or spread into the glass. A level to a charge that stayed includes that rearrangement, which needn't be undone when the carrier returns.", "HSE06": 5.22, "HISS": 5.46, "r²SCAN": 5.38}, {"member": "H", "note": "At mid-gap HSE06 has the charge +1 when bare, and 0 with the passivant. Bare: In HSE06's charge +1 every held start rebonded, so that the defect left the site at which it was made, or spread into the glass. A level to a charge that stayed includes that rearrangement, which needn't be undone when the carrier returns.", "HSE06": 3.53, "HISS": 3.72, "r²SCAN": 3.58}, {"member": "OH", "note": "At mid-gap HSE06 has the charge +1 when bare, and 0 with the passivant. The stack was built round an H atom at this site, so a larger passivant may have less room than one that was there as the insulator grew. Bare: In HSE06's charge +1 every held start rebonded, so that the defect left the site at which it was made, or spread into the glass. A level to a charge that stayed includes that rearrangement, which needn't be undone when the carrier returns.", "HSE06": 4.39, "HISS": 4.57, "r²SCAN": 4.51}], "agreement": {"margin": 0.05, "all methods": {"on_each_member's_sign": {"agree": 4, "disagree": 0}, "on_each_pair's_order": {"agree": 6, "disagree": 0}}, "HISS against HSE06": {"on_each_member's_sign": {"agree": 4, "disagree": 0}, "on_each_pair's_order": {"agree": 6, "disagree": 0}, "mean_difference": 0.205, "mean_absolute_difference_as_percent_of_the_mean_size": 4.9, "mean_absolute_difference_in_changes_between_members_as_percent_of_their_mean_size": 3.4}, "r²SCAN against HSE06": {"on_each_member's_sign": {"agree": 4, "disagree": 0}, "on_each_pair's_order": {"agree": 6, "disagree": 0}, "mean_difference": 0.128, "mean_absolute_difference_as_percent_of_the_mean_size": 3.0, "mean_absolute_difference_in_changes_between_members_as_percent_of_their_mean_size": 7.4}}}, {"quantity": "the energy that passivation takes up, in eV, with atoms exchanged with their elements and the Fermi level at mid-gap in Ge", "methods_and_checks": ["Plane-wave PAW DFT, with waves that fade out about a cutoff of 510 eV and end at 561, the one k-point (¼, ¼, ¼) and 0.01 eV of Gaussian smearing. The meta-GGA r²SCAN and the screened hybrid HSE06 each relaxed all the atoms, at a fixed lattice. The learned potential PET-MAD proposed the forms. Each defect is in its lowest held charge, and a group such as OH is whole unless a note says otherwise. A layer's band edges are calculated apart, in the same functional on a k-mesh, and lined up by the potential at its inner atoms. They are the bulk material's, and lack a thin layer's confinement, though a monolayer's are those of the lone sheet. A crystal's have r²SCAN's shift from spin–orbit coupling, which nothing else has, and a glass's lie in the tails of its bands. Against 10 measured activation energies of H₂'s reaction with dangling bonds and of the H's loss, with zero-point terms, HSE06 was 0.35 eV off on average (16% of their size). That missed our marks, but beat predicting no change between like cases. The others' mean misses were: HISS 0.36 eV (17%), r²SCAN 0.39 eV (18%). At the Si and Ge of a channel, its barriers counted from H₂ in the gas were on average 0.33 eV too low (21%), and its energies to free an H atom 0.48 eV too high (18%). Some of the measured barriers count from H₂ dissolved in the oxide, which could move that first error by 0.1 eV (6%) either way. Those are all in Si, SiGe, SiC or SiO₂, and no other material's, passivant's or step's energy was checked. r²SCAN's anharmonic X–H stretches were on average 2.6% from 12 measured ones, some of them on free surfaces. That failed our check, as it did no better between like cases than predicting no change. Against 10 measured levels of dangling bonds at Si and SiC under SiO₂, HSE06 was 0.58 eV off on average (28% of the gap). That failed our check, as it did no better between like cases than predicting no change. On Si its +1/0 levels were on average 0.31 eV too low (28%), and its 0/−1 levels 0.13 eV too high (12%). On SiC those of a C adatom over a second-layer C, which may not be the measured centre, were 2.01 eV too high (62%). Against 46 measured levels of main-group defects in bulk crystals, placed in the middle of such stacks' channels, HSE06 gave a value for 43, and was 0.13 eV off on average (7% of the gap). That missed our marks, but beat predicting no change between like cases. Against 24 measured levels of transition metals placed likewise, HSE06 was 0.18 eV off on average (13% of the gap). That passed our check. Against 9 measured levels in insulators, which are less surely assigned, HSE06 gave a value for 7, and was 0.54 eV off on average (8% of the insulator's calculated gap), mostly too low. That missed our marks, but beat predicting no change between like cases. Against 36 measured valence offsets at insulators, HSE06 was 0.73 eV off on average (36% of their size), mostly too low. That missed our marks, but beat predicting no change between like cases. HSE06's isotropic hyperfine couplings were a median of 22% from 9 measured ones. That missed our marks, but beat predicting no change between like cases."], "members": [{"member": "Cl", "note": "At mid-gap HSE06 has the charge +1 when bare, and 0 with the passivant. The stack was built round an H atom at this site, so a larger passivant may have less room than one that was there as the insulator grew. Bare: In HSE06's charge +1 every held start rebonded, so that the defect left the site at which it was made, or spread into the glass. A level to a charge that stayed includes that rearrangement, which needn't be undone when the carrier returns.", "HSE06": -2.31, "HISS": -2.62, "r²SCAN": -2.51}, {"member": "F", "note": "At mid-gap HSE06 has the charge +1 when bare, and 0 with the passivant. The stack was built round an H atom at this site, so a larger passivant may have less room than one that was there as the insulator grew. Bare: In HSE06's charge +1 every held start rebonded, so that the defect left the site at which it was made, or spread into the glass. A level to a charge that stayed includes that rearrangement, which needn't be undone when the carrier returns.", "HSE06": -4.44, "HISS": -4.81, "r²SCAN": -4.52}, {"member": "H", "note": "At mid-gap HSE06 has the charge +1 when bare, and 0 with the passivant. Bare: In HSE06's charge +1 every held start rebonded, so that the defect left the site at which it was made, or spread into the glass. A level to a charge that stayed includes that rearrangement, which needn't be undone when the carrier returns.", "HSE06": -1.27, "HISS": -1.45, "r²SCAN": -1.24}, {"member": "OH", "note": "At mid-gap HSE06 has the charge +1 when bare, and 0 with the passivant. The stack was built round an H atom at this site, so a larger passivant may have less room than one that was there as the insulator grew. Bare: In HSE06's charge +1 every held start rebonded, so that the defect left the site at which it was made, or spread into the glass. A level to a charge that stayed includes that rearrangement, which needn't be undone when the carrier returns.", "HSE06": -4.0, "HISS": -4.34, "r²SCAN": -4.06}, {"member": "P in place of the Ge", "note": "At mid-gap HSE06 has the charge +1 when bare, and 0 with the passivant. Bare: In HSE06's charge +1 every held start rebonded, so that the defect left the site at which it was made, or spread into the glass. A level to a charge that stayed includes that rearrangement, which needn't be undone when the carrier returns.", "HSE06": -1.73, "HISS": -1.86, "r²SCAN": -1.61}], "agreement": {"margin": 0.05, "all methods": {"on_each_member's_sign": {"agree": 5, "disagree": 0}, "on_each_pair's_order": {"agree": 10, "disagree": 0}}, "HISS against HSE06": {"on_each_member's_sign": {"agree": 5, "disagree": 0}, "on_each_pair's_order": {"agree": 10, "disagree": 0}, "mean_difference": -0.266, "mean_absolute_difference_as_percent_of_the_mean_size": 9.7, "mean_absolute_difference_in_changes_between_members_as_percent_of_their_mean_size": 7.4}, "r²SCAN against HSE06": {"on_each_member's_sign": {"agree": 5, "disagree": 0}, "on_each_pair's_order": {"agree": 10, "disagree": 0}, "mean_difference": -0.038, "mean_absolute_difference_as_percent_of_the_mean_size": 3.6, "mean_absolute_difference_in_changes_between_members_as_percent_of_their_mean_size": 8.7}}}]}